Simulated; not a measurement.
{"material": "amorphous Sb₁₀Se₉₀", "family": "selector and phase-change alloys", "design": {"base": "Se", "second": "Sb", "second_percent": 10, "third": null, "third_percent": 0, "fourth": null, "fourth_percent": 0}, "nominal_atomic_percent": {"Sb": 10.0, "Se": 90.0}, "method": "One cell of this glass. A learned potential (a NEP) made a melt of about 100 atoms at 1400 K. The DFT code then cooled it on r²SCAN+rVV10's own forces, from 1200 to 300 K at 14 K/ps under 0.3 GPa, at Γ, with large-core PAW datasets, a cutoff of 300 eV, a smearing of 0.15 eV, steps of 10 fs and a loose convergence of the electrons. It then relaxed the atoms and the volume at 0 K, with its usual datasets. One cell's values scatter about the glass's. The load was chosen to bring six trial glasses near their measured densities when a learned potential cooled them. So fast a quench leaves more disorder than a real glass has, and the composition may really crystallise or unmix. The DFT code calculated the cells in r²SCAN+rVV10 at Γ, without spin. A cell counts as relaxed if no force is over 0.15 eV/Å. A learned potential proposes how the ions follow a strain or a field, and directions in which it slides are pinned. That can leave one cell's modulus a fifth too high. The moduli are Voigt's averages, an upper bound. Neighbours are counted within 0.4 Å of the sum of their covalent radii but not across four-membered rings, and their means are over the atoms. The mean bond length averages each kind of bond's median. The formation energy is from the elements' crystals, in the same build and at the same cutoff but on their own k-meshes, with no correction. The electrons' responses are plain r²SCAN's. ε∞ and the Born charges are by perturbation theory, on a shifted 2×2×2 mesh. The spectrum is the DFT code's, of independent electrons on a 2×2×2 mesh, with the empty bands raised by HSE06's shift. Tauc's line is fitted where α is 100,000 to 400,000 per cm. The index is at 1550 nm, from that spectrum alone. The index leaves out the defects' absorption, below the Tauc gap or under 0.25 eV in r²SCAN. From that cut up to the foot of the range of Tauc's fit, or to 0.2 eV above the cut if that is higher, ε₂ is capped by a curve of Tauc's form, (1 − cut/E)², which is scaled to meet the spectrum there, so that ε₂ falls to zero with no step. That shape is a choice. The cut, and the share of ε₂ that the cap keeps, are the whole glass's. A nearly gapless cell's index can be a fifth from the others'. In plain r²SCAN this cell's gap is 1.28 eV at Γ, but 1.11 eV on the spectrum's mesh, so a gap at Γ overstates its band gap.", "check_against_measurements": "None of these values has been checked against measurements.", "atoms_in_the_cell": {"Sb": 10, "Se": 90}, "density_g_per_cm3": 4.476, "youngs_modulus_gpa": null, "mean_coordination": 2.1, "mean_bond_length_angstrom": 2.437, "formation_energy_ev_per_atom": 0.027, "static_dielectric_constant": 10.219, "refractive_index": 2.769, "tauc_gap_ev": 1.477, "bulk_modulus_gpa": null, "shear_modulus_gpa": null, "electronic_dielectric_constant": 7.952, "hse06_gap_between_levels_at_gamma_ev": 1.786, "failures": [], "structure_relaxed_by_dft": {"cubic_cell_side_angstrom": 14.563, "positions_angstrom": {"Sb": [[9.775, 8.682, 0.42], [3.331, 3.552, 12.386], [12.144, 0.2, 3.738], [4.931, 7.882, 3.944], [7.436, 6.551, 11.811], [6.25, 4.219, 4.699], [4.53, 9.318, 12.215], [12.566, 12.802, 8.149], [1.284, 4.365, 9.699], [13.127, 8.386, 6.465]], "Se": [[11.284, 0.469, 7.596], [9.417, 2.256, 4.968], [1.034, 9.247, 6.574], [9.072, 12.727, 5.61], [0.718, 7.964, 10.269], [8.222, 13.768, 3.647], [12.724, 12.236, 11.75], [0.086, 14.066, 3.499], [11.719, 9.635, 9.186], [6.159, 1.898, 14.152], [5.377, 12.842, 13.513], [12.501, 11.809, 5.688], [0.138, 12.108, 4.966], [13.277, 6.652, 10.392], [14.478, 10.966, 0.966], [10.612, 4.974, 0.95], [5.764, 3.591, 9.995], [0.678, 4.254, 2.067], [12.466, 9.966, 11.469], [9.427, 9.798, 4.042], [6.574, 13.69, 10.168], [11.972, 0.632, 1.141], [5.208, 2.012, 3.723], [3.035, 10.072, 10.156], [7.332, 6.485, 14.41], [12.454, 11.392, 2.048], [8.51, 14.119, 14.562], [10.572, 11.18, 0.641], [9.087, 14.164, 7.489], [1.411, 9.333, 4.236], [7.972, 9.589, 5.898], [12.373, 5.21, 13.948], [3.742, 12.308, 5.179], [7.831, 7.245, 6.125], [11.048, 2.472, 12.301], [13.058, 7.461, 13.959], [14.514, 1.681, 13.449], [4.776, 0.062, 0.288], [4.067, 4.918, 7.0], [4.525, 12.988, 3.102], [1.955, 1.276, 12.384], [8.355, 8.252, 2.601], [9.453, 6.774, 9.223], [3.233, 10.043, 1.016], [6.183, 12.373, 8.294], [6.717, 12.11, 2.938], [9.318, 3.125, 8.834], [11.285, 3.483, 5.609], [5.335, 9.269, 1.715], [2.556, 13.731, 8.066], [11.567, 6.286, 3.865], [2.451, 7.263, 3.733], [1.681, 12.191, 12.779], [13.146, 2.482, 4.449], [4.544, 13.447, 11.385], [10.339, 4.872, 10.183], [5.397, 5.657, 2.743], [9.846, 0.704, 11.283], [2.624, 8.585, 13.822], [8.341, 3.478, 3.255], [2.854, 3.174, 7.795], [7.291, 4.006, 8.209], [13.936, 3.544, 8.114], [6.502, 10.084, 8.904], [9.932, 13.508, 12.824], [13.965, 7.741, 1.535], [13.268, 2.651, 11.613], [0.884, 13.046, 0.243], [1.735, 2.175, 2.103], [14.315, 1.317, 8.936], [13.005, 6.275, 8.032], [0.575, 0.079, 7.092], [0.286, 12.936, 11.023], [4.371, 9.298, 8.386], [4.163, 14.292, 6.491], [4.478, 1.859, 9.204], [1.414, 5.137, 13.086], [4.957, 6.971, 11.263], [13.568, 6.153, 5.095], [12.1, 8.394, 2.86], [4.569, 3.551, 0.106], [9.753, 1.331, 1.02], [2.034, 5.665, 0.746], [8.584, 4.479, 14.429], [8.575, 8.918, 11.67], [9.987, 6.678, 6.885], [10.371, 11.502, 8.706], [7.881, 9.953, 13.661], [2.894, 1.87, 4.138], [2.043, 6.625, 8.767]]}}, "notes_on_the_results": {"why_null": "Values of youngs_modulus_gpa, bulk_modulus_gpa and shear_modulus_gpa that aren't known to be sound are left out."}, "run_times": ["melt and quench on a learned NEP in LAMMPS, and an anneal on PET-MAD-S 1.6, of which only 4 hot melts are used here, 6 runs (100 atoms): 789 to 1,122 s each on 4 vCPUs (AMD EPYC).", "r²SCAN+rVV10 dynamics in the DFT code, for one of a quench's four stages, 16 runs (100 atoms): 2,061 to 9,216 s each on 16 vCPUs (AMD EPYC, Intel Xeon).", "r²SCAN+rVV10 relaxation, 4 runs (100 atoms): 189 to 287 s each on 8 vCPUs (AMD EPYC).", "r²SCAN+rVV10 elastic constants in the DFT code, with the ions' moves proposed by the learned potential PET-MAD-S 1.6, 4 runs (100 atoms): 233 to 407 s each on 16 vCPUs (Intel Xeon).", "r²SCAN optical spectrum and HSE06 levels in the DFT code, 4 runs (100 atoms): 127 to 459 s each on 16 vCPUs (AMD EPYC, Intel Xeon).", "r²SCAN response to a field in the DFT code, 4 runs (100 atoms): 600 to 1,947 s each on 16 vCPUs (AMD EPYC, Intel Xeon).", "r²SCAN+rVV10 force constants in the DFT code, along moves proposed by the learned potential PET-MAD-S 1.6, 4 runs (100 atoms): 145 to 215 s each on 16 vCPUs (AMD EPYC, Intel Xeon)."]}